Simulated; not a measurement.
{"formula": "Au8In2Sb", "space_group": "P-1", "property": "Bader charges", "method": {"name": "r²SCAN, with Bader's analysis of the density", "program": "our DFT code", "known_error": "In our tests on over 100 crystals, our DFT code's and VASP's mean charges of an element differed by 0.01 e in the median, and by about 0.3 e at most, in perchlorates, where our DFT code's match a calculation with all the electrons."}, "notes": ["Sites are numbered by element in the order of the structure's list, and are given only where an element's atoms differ by 0.05 e or more.", "A Bader charge is not an oxidation state: in a salt it's usually smaller, and in an alloy it also counts how the atoms share the space.", "Our own script averages the atoms' charges, and gives any maximum of the density on a bond between two like atoms of a non-metal or metalloid to those atoms.", "Electrons between the atoms, as in an electride, count as an atom's unless the density has a maximum there.", "The values leave out spin–orbit coupling."], "caution": "The crystal's structure or ground state is in some doubt; see the notes after the results.", "values": {"mean_charges_e": {"Au": -0.3, "In": 0.88, "Sb": 0.6}, "charges_of_unlike_sites_e": {"Au1": -0.19, "Au2": -0.44, "Au3": -0.31, "Au4": -0.25}, "mean_basin_volumes_Å3": {"Au": 21.2, "In": 17.8, "Sb": 20.4}}, "structure": {"cell": {"a": 4.799, "b": 6.201, "c": 9.431, "alpha": 122.68, "beta": 74.97, "gamma": 104.92}, "sites": [["Au", "2i", 0.1088, 0.5787, 0.1701], ["Au", "2i", 0.199, 0.1395, 0.3682], ["Au", "2i", 0.3348, 0.1456, 0.7565], ["Au", "2i", 0.447, 0.7066, 0.8983], ["In", "2i", 0.3218, 0.6526, 0.4548], ["Sb", "1a", 0, 0, 0]], "relaxed_in": "r²SCAN", "starting_structure": "a calculated one from the Alexandria database"}, "ground_state": {"method": "r²SCAN", "program": "our DFT code", "energy_above_hull_meV_per_atom": 52, "magnetic_order": "none"}, "notes_on_the_results": {"notes": ["The remaining notes are on the crystal's structure and ground state.", "The crystal's relaxation moved far from the starting structure."]}, "run_times": {"this_property": ["Our DFT code, r²SCAN single point with Bader charges (11 atoms, 420 k-points): 18 s on 16 vCPUs (AMD EPYC)."]}}